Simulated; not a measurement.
{"formula": "KInBr3", "space_group": "P-3", "property": "point defect", "of": {"defect": "In vacancy", "site_is_one_of": [["In", "2d", "1/3", "2/3", 0.7428], ["In", "2d", "1/3", "2/3", 0.997]]}, "method": {"name": "r²SCAN+rVV10 supercell at one k-point, searched from several starting structures in PBEsol, corrected for its size, and set against HSE06's band edges", "program": "VASP 6.6.1, with our DFT code for the band edges and the permittivity, and pydefect 0.10.1 for the correction"}, "notes": ["Charges from +3 to −1 were calculated, in a supercell of 60 atoms whose images lie 13.7 Å apart. There, at one mean-value k-point, away from Γ, VASP relaxed ten defect structures with PBEsol, and then, with r²SCAN+rVV10, the best at each charge that the defect held. A relaxation stops, often at its first step in the second functional, once it is predicted to gain under 4 meV more in the first or 8 meV in the second, and that gain is counted. One that runs out of steps may have up to 50 meV left. The size correction (after Kumagai and Oba) uses a static permittivity of 6.9 to 7.7 by axis.", "The remaining notes are on the crystal's structure and ground state.", "The gap of a halide in r²SCAN+rVV10 is typically 25 to 35% too narrow, by our tests."], "caution": "Some of these results are doubtful; see the notes after them.", "values": {"stable_charges": null, "transition_levels": null, "formation_energy_with_fermi_level_at_valence_band_top_eV": null, "formation_energy_with_fermi_level_in_mid_gap_eV": null}, "structure": {"cell": {"a": 8.469, "c": 10.733}, "sites": [["K", "2c", 0, 0, 0.2379], ["K", "2d", "1/3", "2/3", 0.3714], ["In", "2d", "1/3", "2/3", 0.7428], ["In", "2d", "1/3", "2/3", 0.997], ["Br", "6g", 0.086, 0.3898, 0.1243], ["Br", "6g", 0.0956, 0.3811, 0.6193]], "relaxed_in": "r²SCAN+rVV10", "starting_structure": "a calculated one from the Materials Project"}, "ground_state": {"method": "r²SCAN+rVV10", "program": "our DFT code", "energy_above_hull_meV_per_atom": 0, "magnetic_order": "none"}, "notes_on_the_results": {"notes": ["The band edges are HSE06's, by our DFT code, 3.3 eV apart. Aligned by the mean electrostatic potential, HSE06's valence-band top lies 0.30 eV below r²SCAN+rVV10's, and its conduction-band bottom 0.24 eV above r²SCAN+rVV10's, whose gap is 2.79 eV with the supercell's settings. Unless it is said below, a deep level stays put while those edges move, so its depth changes by that edge's shift.", "The defect's levels aren't settled, since at a charge of +3, +1 and −1 the whole cell rearranged. Started from the same rearrangement, the perfect supercell gains nothing that matters in PBEsol, so the rearrangement is the defect's own, and reaches too far for this cell.", "These further numbers aren't settled. States at a charge of +3, +1 and −1 aren't counted, since the whole cell rearranged. If they are counted, then by r²SCAN+rVV10's own states, at +3, +1 and −1, (+3/+1) lies 0.72 eV above the valence-band top, and (+1/−1) lies 0.94 eV above the valence-band top. The formation energy in mid-gap is then 2.17 eV, under the conditions of growth that favour the defect most."], "on_the_method": {"known_error": "This sort of defect wasn't checked systematically, but donors' levels deeper than 0.1 eV were 0.4 eV from measured ones on average, and anion vacancies' 0.6 eV; formation energies were 0.5 eV off for Schottky and Frenkel pairs, nearly all in halides, and a like calculation of neutral oxygen vacancies was 0.8 eV off."}}, "run_times": {"this_property": ["Our DFT code, r²SCAN single point (20 atoms, 18 k-points): 10 s on 4 vCPUs (AMD EPYC).", "Our DFT code, r²SCAN single point (20 atoms, 72 k-points): 9 s on 16 vCPUs (AMD EPYC).", "Our DFT code, r²SCAN single point with band energies, 2 runs (20 atoms, 18 k-points): 9 s (bands at 14 k-points) and 15 s (bands at 37 k-points) on 16 vCPUs (AMD EPYC).", "Our DFT code, r²SCAN single point with band energies (20 atoms, 18 k-points, bands at 7 k-points): 14 s on 4 vCPUs (AMD EPYC).", "Our DFT code, HSE06 single point (20 atoms, 18 k-points): 53 s on 32 vCPUs (AMD EPYC).", "Our DFT code, r²SCAN single point with band energies (20 atoms, 36 k-points, bands at 4 k-points): 13 s on 4 vCPUs (AMD EPYC).", "Our DFT code, r²SCAN DFPT Γ-point phonons, permittivity and Born charges with their ground state (20 atoms, 24 k-points, further k-points of its own for the field's response): 55 s on 16 vCPUs (AMD EPYC).", "pydefect, finite-size charge corrections, 14 runs: 2 to 4 s each on 4 vCPUs, summing to 33 s.", "Its runs, timed or not, include those on the perfect crystal, and any on an element, but not those behind its hull of competing phases."]}}